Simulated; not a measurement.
{"series": "Ti(C2H5)Cl3* → Ti(C2H4)Cl3* + H*, on the clean faces of conductors", "what_changes": "the face", "about": "These values are gathered from the members' own records, and the series may have further members that aren't given here. A pair of members is compared in the methods that have both. The methods disagree on it if two put it in opposite orders, each by more than any stated margin, and it's otherwise too close to tell if one is within that margin. Signs are counted likewise. A percentage is null where the mean size is within the margin. Agreement between methods doesn't show that they're right.", "quantities": [{"quantity": "the reaction's energy, in eV", "methods_and_checks": ["Plane-wave PAW DFT. rev-vdW-DF2 made the structures and vibrations, from starts that learned potentials proposed, and r²SCAN+rVV10, optB88-vdW and RPBE are single points on those structures. optB88-vdW is close kin to rev-vdW-DF2, so their agreement shows little, and RPBE has no dispersion, so it binds large fragments too weakly. A star marks what is adsorbed. Each fragment is alone in its cell on a clean face, where a film that grows is crowded and rough. Energies are electronic, with no zero-point energy unless they say so. Against 9 binding energies of H, O and small molecules on Ru, Rh and Ir, derived from measurements, the mean absolute error was 0.33 eV (29% of the mean size) in rev-vdW-DF2, 0.49 (43%) in r²SCAN+rVV10, 0.33 (29%) in optB88-vdW and 0.29 (25%) in RPBE. In rev-vdW-DF2, all of them were too strong. RPBE's error is mostly that of NH₃ and two alkanes, which it binds too weakly or not at all. In rev-vdW-DF2, 7 differences between them of over 0.2 eV (0.61 on average) were 25% off, and 100% had the right sign. So rev-vdW-DF2 missed our pass mark (0.2 eV and 25%, with differences under 50% off and 85% right in sign). Trends between faces are barely tested. No measured case had a halogen, a precursor or a large ligand, or was on Mo or a compound. In all 26 whole reactions that were checked against tabulated enthalpies (of metal halides, carbonyls and RuO₄), all four methods put the way from the gaseous precursor to the film too far uphill, by a mean 1.6 to 1.9 eV a molecule (47% to 57% of the mean size). Their spread doesn't show this error, and how it's shared among the steps is unknown."], "members": [{"member": "Al₃Ti(110)", "rev-vdW-DF2": 0.37, "r²SCAN+rVV10": 0.38, "optB88-vdW": 0.38, "RPBE": 0.53}, {"member": "γ-TiAl(110)", "rev-vdW-DF2": 0.09, "r²SCAN+rVV10": 0.09, "optB88-vdW": 0.1, "RPBE": 0.28}], "agreement": {"margin": 0.05, "all methods but RPBE": {"on_each_member's_sign": {"agree": 2, "disagree": 0}, "on_each_pair's_order": {"agree": 1, "disagree": 0}}, "all methods": {"on_each_member's_sign": {"agree": 2, "disagree": 0}, "on_each_pair's_order": {"agree": 1, "disagree": 0}}, "r²SCAN+rVV10 against rev-vdW-DF2": {"on_each_member's_sign": {"agree": 2, "disagree": 0}, "on_each_pair's_order": {"agree": 1, "disagree": 0}, "mean_difference": 0.005, "mean_absolute_difference_as_percent_of_the_mean_size": 2.2, "mean_absolute_difference_in_changes_between_members_as_percent_of_their_mean_size": 3.6}, "optB88-vdW against rev-vdW-DF2": {"on_each_member's_sign": {"agree": 2, "disagree": 0}, "on_each_pair's_order": {"agree": 1, "disagree": 0}, "mean_difference": 0.01, "mean_absolute_difference_as_percent_of_the_mean_size": 4.3, "mean_absolute_difference_in_changes_between_members_as_percent_of_their_mean_size": 0.0}, "RPBE against rev-vdW-DF2": {"on_each_member's_sign": {"agree": 2, "disagree": 0}, "on_each_pair's_order": {"agree": 1, "disagree": 0}, "mean_difference": 0.175, "mean_absolute_difference_as_percent_of_the_mean_size": 76.1, "mean_absolute_difference_in_changes_between_members_as_percent_of_their_mean_size": 10.7}}}, {"quantity": "the barrier, as the rise from the reactants to the highest of them, the top and the products, in eV", "methods_and_checks": ["Plane-wave PAW DFT. rev-vdW-DF2 made the structures and vibrations, from starts that learned potentials proposed, and r²SCAN+rVV10, optB88-vdW and RPBE are single points on those structures. optB88-vdW is close kin to rev-vdW-DF2, so their agreement shows little, and RPBE has no dispersion, so it binds large fragments too weakly. A star marks what is adsorbed. Each fragment is alone in its cell on a clean face, where a film that grows is crowded and rough. Energies are electronic, with no zero-point energy unless they say so. Against 15 barriers of small molecules on Ru, Rh, Ir and NiAl, derived from measurements (three are those of functionals that match molecular beams, one of them RPBE), the mean absolute error was 0.41 eV (46% of the mean size) in rev-vdW-DF2, 0.50 (55%) in r²SCAN+rVV10, 0.35 (39%) in optB88-vdW and 0.16 (18%) in RPBE. On average rev-vdW-DF2 put the 7 from the gas 0.56 eV (77%) too low, the 5 splittings on the surface 0.29 eV (31%) too low and the 3 recombinations 0.28 eV (22%) too high. In rev-vdW-DF2, 29 differences between them of over 0.2 eV (0.87 on average) were 58% off, and 86% had the right sign. So rev-vdW-DF2 missed our pass mark (0.2 eV and 25%, with differences under 50% off and 85% right in sign). RPBE met it. Trends between faces are barely tested. No measured case had a halogen, a precursor or a large ligand, or was on Mo or a silicide. In all 26 whole reactions that were checked against tabulated enthalpies (of metal halides, carbonyls and RuO₄), all four methods put the way from the gaseous precursor to the film too far uphill, by a mean 1.6 to 1.9 eV a molecule (47% to 57% of the mean size). Their spread doesn't show this error, and how it's shared among the steps is unknown."], "members": [{"member": "Al₃Ti(110)", "note": "Further bonds part past its top. The top has a moment in r²SCAN+rVV10 that differs from rev-vdW-DF2's by over 2 μB, so that energy may include the slab's own magnetism. The top had the program's warning on its electronic state: unconfirmed state.", "rev-vdW-DF2": 0.91, "r²SCAN+rVV10": 0.9, "optB88-vdW": 0.91, "RPBE": 0.84}, {"member": "γ-TiAl(110)", "note": "Further bonds part past its top.", "rev-vdW-DF2": 0.88, "r²SCAN+rVV10": 0.91, "optB88-vdW": 0.89, "RPBE": 0.85}], "agreement": {"margin": 0.05, "all methods but RPBE": {"on_each_member's_sign": {"agree": 2, "disagree": 0}, "on_each_pair's_order": {"agree": 0, "disagree": 0, "too_close_to_tell": 1}}, "all methods": {"on_each_member's_sign": {"agree": 2, "disagree": 0}, "on_each_pair's_order": {"agree": 0, "disagree": 0, "too_close_to_tell": 1}}, "r²SCAN+rVV10 against rev-vdW-DF2": {"on_each_member's_sign": {"agree": 2, "disagree": 0}, "on_each_pair's_order": {"agree": 0, "disagree": 0, "too_close_to_tell": 1}, "mean_difference": 0.01, "mean_absolute_difference_as_percent_of_the_mean_size": 2.2, "mean_absolute_difference_in_changes_between_members_as_percent_of_their_mean_size": null}, "optB88-vdW against rev-vdW-DF2": {"on_each_member's_sign": {"agree": 2, "disagree": 0}, "on_each_pair's_order": {"agree": 0, "disagree": 0, "too_close_to_tell": 1}, "mean_difference": 0.005, "mean_absolute_difference_as_percent_of_the_mean_size": 0.6, "mean_absolute_difference_in_changes_between_members_as_percent_of_their_mean_size": null}, "RPBE against rev-vdW-DF2": {"on_each_member's_sign": {"agree": 2, "disagree": 0}, "on_each_pair's_order": {"agree": 0, "disagree": 0, "too_close_to_tell": 1}, "mean_difference": -0.05, "mean_absolute_difference_as_percent_of_the_mean_size": 5.6, "mean_absolute_difference_in_changes_between_members_as_percent_of_their_mean_size": null}}}]}